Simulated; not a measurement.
{"step": "Ta(Cp)* → Ta(cyclo[CCHCHCHCH])* + H*", "abbreviations": {"Cp": "cyclopentadienyl, C5H5"}, "face": "TaSi₂(10-12)", "about": "Part of a network of reactions for the thermal atomic layer deposition of TaSi2 on itself. The slab was cut from the crystal at rev-vdW-DF2's lattice (a = 4.800, c = 6.586 Å), and is 7.6 Å thick, with its lowest 52% of atoms held and Si outermost. In rev-vdW-DF2 it had the lowest surface energy of 24 endings of 6 low-index faces that aren't polar, each in its smallest cell, at chemical potentials midway between those of the film's equilibria with its two neighbouring solids. In rev-vdW-DF2's tests of this slab with Cl, CO and an adatom, a finer k-mesh than the energies' moved an energy of adsorption by up to 0.009 eV (0.6%), a wider cell (where the site was the same) by 0.01 eV (0.7%), and more held layers by 0.06 eV (3.8%), where the percentages are of those energies' mean size.", "method": "Plane-wave PAW DFT in our DFT code. rev-vdW-DF2 made the structures and vibrations, from starts that learned potentials proposed, and r²SCAN+rVV10, optB88-vdW and RPBE are single points on those structures. optB88-vdW is close kin to rev-vdW-DF2, so their agreement shows little, and RPBE has no dispersion, so it binds large fragments too weakly. A star marks what is adsorbed. Each fragment is alone in its cell on a clean face, where a film that grows is crowded and rough. Energies are electronic, with no zero-point energy unless they say so. The slab is Ta27Si60, with its lowest 45 atoms held, in a cell of 1.53 nm² by 25 Å, with a dipole correction. Its k-mesh is 2×2 shifted for structures and 3×3 shifted for energies, which are extrapolated from a Gaussian smearing of 0.2 eV. Each energy had a search for lower electronic states. rev-vdW-DF2's also tested for a magnet, and the other methods have spin only where it found one. Wavenumbers are with the slab held still, so by the reduced mass the stretch of a bond to one of its atoms is too low, by up to about half where that atom is much the lighter. Reactants and products are each at their lowest found, and apart, from runs that aren't among those timed here. Atoms count as bonded within 1.22 times the sum of their covalent radii plus 0.1 Å, and hollows of different stacking aren't told apart.", "search": "The learned potential PET-MAD began 18 scans and 40 guesses with the bonds half made, and refined the lowest, which it also tried at 24 other places. Another learned potential climbed from 32 copies of the lowest tops. DFT tried 2 of the lowest paths, and a lower one may exist. Moves between sites and conformers are taken to be faster than the step. One calculator jumped between all these structures, which is the likely cause of any warning on its trajectory's energy.", "known_errors": ["Against 15 barriers of small molecules on Ru, Rh, Ir and NiAl, derived from measurements (three are those of functionals that match molecular beams, one of them RPBE), the mean absolute error was 0.41 eV (46% of the mean size) in rev-vdW-DF2, 0.50 (55%) in r²SCAN+rVV10, 0.35 (39%) in optB88-vdW and 0.16 (18%) in RPBE. On average rev-vdW-DF2 put the 7 from the gas 0.56 eV (77%) too low, the 5 splittings on the surface 0.29 eV (31%) too low and the 3 recombinations 0.28 eV (22%) too high. In rev-vdW-DF2, 29 differences between them of over 0.2 eV (0.87 on average) were 58% off, and 86% had the right sign. So rev-vdW-DF2 missed our pass mark (0.2 eV and 25%, with differences under 50% off and 85% right in sign). RPBE met it. Trends between faces are barely tested. No measured case had a halogen, a precursor or a large ligand, or was on Mo or a silicide.", "In all 26 whole reactions that were checked against tabulated enthalpies (of metal halides, carbonyls and RuO₄), all four methods put the way from the gaseous precursor to the film too far uphill, by a mean 1.6 to 1.9 eV a molecule (47% to 57% of the mean size). Their spread doesn't show this error, and how it's shared among the steps is unknown.", "A random 162 steps were searched again on PET-MAD alone, about three times as hard and from another seed. In rev-vdW-DF2 its top was over 0.1 eV lower (about 14% of a typical barrier) in 24, and that much higher in 11. Only 10 of the lower ones were converged saddles that lead to the products, and those were at most 0.5 eV lower.", "As a test of the program alone, VASP made r²SCAN+rVV10 single points on the same structures for 1099 steps of smaller fragments without spin. Its barriers differed from our DFT code's by a mean 0.004 eV (0.6% of their mean size), and by at most 0.03."], "outcome": "The top is a saddle that was converged on DFT's forces, with a negative curvature along its mode. DFT relaxations from its two sides gave the structures before and after it. Those could stop at 0.05 eV/Å, so either may be a shelf and no true minimum.", "top_above_the_reactants_eV": {"rev-vdW-DF2": 1.71, "r²SCAN+rVV10": 1.84, "optB88-vdW": 1.82, "RPBE": 1.92, "range": "0.21 eV, 12% of their mean size (0.13 eV without RPBE)"}, "reaction_energy_eV": {"rev-vdW-DF2": 0.22, "r²SCAN+rVV10": 0.19, "optB88-vdW": 0.26, "RPBE": 0.42, "range": "0.23 eV, 84% of their mean size (0.07 eV without RPBE)", "signs": "agree"}, "rates": {"about": "By transition-state theory, at kT/h over the highest in free energy of the top and the two sides, with no tunnelling, diffusion or count of equivalent paths. Where two fragments meet, a constant is per site, and is to be multiplied by both coverages. The adsorbate's atoms vibrate harmonically on a rigid slab, with imaginary modes and those under 50 cm⁻¹ raised to that, which understates the entropy of what is loosely bound.", "°C": [200, 300, 400], "forward": {"rev-vdW-DF2_zero_point_change_to_the_top_eV": -0.19, "rev-vdW-DF2_prefactor_over_the_top_at_300_°C_per_s": "1.3e+12", "log10_rate_constant_per_s": {"rev-vdW-DF2": [-4.1, -1.2, 0.8], "r²SCAN+rVV10": [-5.5, -2.3, -0.1], "optB88-vdW": [-5.3, -2.2, -0.1], "RPBE": [-6.4, -3.1, -0.8], "range": [2.3, 1.9, 1.6], "range_without_RPBE": [1.4, 1.1, 0.9]}}, "backward": {"rev-vdW-DF2_zero_point_change_to_the_top_eV": -0.07, "rev-vdW-DF2_prefactor_over_the_top_at_300_°C_per_s": "1.3e+13", "log10_rate_constant_per_s": {"rev-vdW-DF2": [-2.0, 0.7, 2.6], "r²SCAN+rVV10": [-3.7, -0.7, 1.4], "optB88-vdW": [-2.8, 0.0, 2.0], "RPBE": [-2.2, 0.5, 2.4], "range": [1.7, 1.4, 1.2], "range_without_RPBE": [1.7, 1.4, 1.2]}}}, "in_rev-vdW-DF2": {"apart": {"Ta(Cp)*": "Ta to 5 Si and 2 Ta", "Ta(cyclo[CCHCHCHCH])*": "Ta to 5 Si and 2 Ta; C to 1 Si", "H*": "H to 1 Si and 1 Ta"}, "along_the_path": {"before": {"eV_against_the_top_on_the_structures_mesh": -1.72, "parting_C10–H11_Å": 1.09, "bonded": "Ta to 5 Si and 2 Ta"}, "top": {"eV_against_the_top_on_the_structures_mesh": 0.0, "parting_C10–H11_Å": 1.68, "bonded": "Ta to 5 Si and 2 Ta; C to 1 Ta; H to 1 Si and 1 Ta"}, "after": {"eV_against_the_top_on_the_structures_mesh": -0.14, "parting_C10–H11_Å": 2.25, "bonded": "Ta to 5 Si and 2 Ta; C to 1 Ta; H to 1 Si and 1 Ta"}}, "at_the_top": {"bonds_to_the_slab_Å": {"Ta1–Si(s)": [2.58, 2.59, 2.67, 2.76, 2.89], "Ta1–Ta(s)": [2.86, 3.41], "C10–Ta(s)": [2.36], "H11–Si(s)": [1.84], "H11–Ta(s)": [1.98]}, "own_bonds_Å": {"Ta1–C2": 2.37, "Ta1–C4": 2.46, "C2–C4": 1.42, "Ta1–C6": 2.47, "C4–C6": 1.42, "Ta1–C8": 2.38, "C6–C8": 1.42, "Ta1–C10": 2.23, "C2–C10": 1.45, "C8–C10": 1.46}, "bader_charge_e": 0.1, "bader_charges_e": {"Ta1": 1.1, "C2": -0.15, "C4": -0.14, "C6": -0.14, "C8": -0.18, "C10": -0.44}, "work_function_eV": {"clean": 4.94, "with_it": 4.18}, "d_band_centre_of_the_bonded_atoms_when_clean_eV": 0.62, "largest_move_of_a_slab_atom_Å": 0.37, "wavenumbers_cm-1": "938i 78 92 129 141 149 184 274 346 406 578 646 728 775 797 801 824 859 874 972 1016 1041 1081 1147 1255 1292 1322 1371 1383 3072 3111 3133 3146", "structure_Å": "Ta1 0.00 0.00 0.93; C2 -1.72 0.55 2.46; H3 -2.34 1.45 2.40; C4 -0.57 0.40 3.28; H5 -0.11 1.18 3.89; C6 -0.13 -0.95 3.20; H7 0.69 -1.39 3.75; C8 -1.02 -1.64 2.32; H9 -1.05 -2.73 2.20; C10 -1.96 -0.69 1.74; H11 -3.40 -1.13 1.00; Si(s) 0.11 0.26 -1.64; Ta(s) 0.86 2.81 -0.79; Ta(s) -2.33 -0.67 -0.59; Si(s) 2.01 -1.42 -0.59; Si(s) 2.44 0.92 0.03; Si(s) -0.40 -2.40 -0.17; Si(s) -1.49 1.89 0.01; Si(s) -4.71 -1.93 -0.02"}}, "run_times": ["a search for a fragment's poses with the learned potential PET-MAD (98 atoms): 473 s on 16 vCPUs (AMD EPYC).", "a search for a step's saddles with the learned potential PET-MAD (98 atoms): 627 s on 16 vCPUs (AMD EPYC).", "rev-vdW-DF2 search for a saddle and its ends in our DFT code, with the learned potential PET-MAD choosing the steps (98 atoms): 2,577 s on 16 vCPUs (Intel Xeon).", "rev-vdW-DF2 relaxation of a slab in our DFT code (87 atoms): 36 s on 16 vCPUs (AMD EPYC).", "rev-vdW-DF2 single point on a slab in our DFT code, with a search for lower electronic states, 3 runs (87 to 98 atoms): 24 to 328 s each on 16 vCPUs (AMD EPYC).", "r²SCAN+rVV10 single point on a slab in our DFT code, with a search for lower electronic states, 2 runs (87 to 98 atoms): 135 to 445 s each on 16 vCPUs (AMD EPYC, Intel Xeon).", "optB88-vdW single point on a slab in our DFT code, with a search for lower electronic states, 2 runs (87 to 98 atoms): 43 to 117 s each on 16 vCPUs (AMD EPYC).", "RPBE single point on a slab in our DFT code, with a search for lower electronic states, 2 runs (87 to 98 atoms): 48 to 68 s each on 16 vCPUs (AMD EPYC).", "searches for saddles and their ends with a learned potential, and not DFT (98 atoms): 15 s on one shared H100.", "rev-vdW-DF2 force constants of an adsorbate by finite differences in our DFT code, 2 runs (98 atoms): 718 to 1,621 s each on 16 vCPUs (AMD EPYC, Intel Xeon)."]}